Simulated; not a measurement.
{"formula": "Ba3NiTa2O9", "space_group": "P-3m1", "property": "shifts of the vibrations at Γ with pressure", "method": {"name": "harmonic modes at Γ, from force constants by displacements in r²SCAN+U, in cells with 2% less and more volume, with the shape and atoms relaxed, in the same magnetic order", "program": "The DFT code, with our own scripts for the modes and their slopes", "known_error": "We haven't tested a magnet's slopes against measurement, but in 14 insulators without moments, half of 62 measured slopes, all under 10 cm⁻¹ per GPa, were met within 0.4."}, "notes": ["A Grüneisen parameter is −d ln ν/d ln V, and a slope is that times the frequency over the bulk modulus, both at zero pressure and 0 K.", "In our tests, two codes' Grüneisen parameters differed by up to 0.15 for lines above 170 cm⁻¹, and mostly by up to 0.4 for those from 90 to 150, and none under 90 was compared. For a line near 90 cm⁻¹ that pressure softens fast, they were −5.9 and −4.4.", "Polar modes are taken at their transverse frequencies.", "The magnetic order lowers the symmetry, and so splits some lines. Their means are given.", "The values leave out spin–orbit coupling.", "The remaining notes are on the crystal's structure and ground state.", "In our tests on oxides of divalent Mn or Ni, the gap in r²SCAN with a U was mostly too narrow, by up to 1.8 eV.", "r²SCAN+U can choose the wrong magnetic order, or give one to a crystal that really has none."], "structure": {"cell": {"a": 5.764, "c": 7.091}, "sites": [["Ba", "1a", 0, 0, 0], ["Ba", "2d", "1/3", "2/3", 0.3387], ["Ni", "1b", 0, 0, 0.5], ["Ta", "2d", "1/3", "2/3", 0.8233], ["O", "3e", 0.5, 0, 0], ["O", "6i", 0.1715, 0.8285, 0.6751]], "relaxed_in": "r²SCAN+U (U = 2.4 eV on Ni)", "starting_structure": "a measured one from the Crystallography Open Database"}, "values": {"highest_mode_slope_cm-1_per_GPa": 6.2, "highest_mode_gruneisen_parameter": 1.17, "least_gruneisen_parameter_of_modes_from_50_cm-1": 0.44, "modes": [{"frequency_cm-1": 99, "symmetry": "A2u", "allowed_in": "infrared", "gruneisen_parameter": 2.4, "slope_cm-1_per_GPa": 1.5, "kinetic_energy_and_motion": "Ba 90%"}, {"frequency_cm-1": 101, "symmetry": "Eg", "allowed_in": "Raman", "gruneisen_parameter": 2.1, "slope_cm-1_per_GPa": 1.4, "kinetic_energy_and_motion": "Ba 85%"}, {"frequency_cm-1": 105, "symmetry": "A1g", "allowed_in": "Raman", "gruneisen_parameter": 2.2, "slope_cm-1_per_GPa": 1.5, "kinetic_energy_and_motion": "Ba 86%"}, {"frequency_cm-1": 112, "symmetry": "Eu", "allowed_in": "infrared", "gruneisen_parameter": 2.2, "slope_cm-1_per_GPa": 1.6, "kinetic_energy_and_motion": "Ba 89%"}, {"frequency_cm-1": 133, "symmetry": "A2u", "allowed_in": "infrared", "gruneisen_parameter": 2.7, "slope_cm-1_per_GPa": 2.3, "kinetic_energy_and_motion": "Ba 60%, Ta 20%"}, {"frequency_cm-1": 135, "symmetry": "Eu", "allowed_in": "infrared", "gruneisen_parameter": 2.5, "slope_cm-1_per_GPa": 2.2, "kinetic_energy_and_motion": "Ba 63%, Ta 19%"}, {"frequency_cm-1": 160, "symmetry": "Eg", "allowed_in": "Raman", "gruneisen_parameter": 2.0, "slope_cm-1_per_GPa": 2.1, "kinetic_energy_and_motion": "Ta 47%, O 39%"}, {"frequency_cm-1": 167, "symmetry": "Eu", "allowed_in": "infrared", "gruneisen_parameter": 2.5, "slope_cm-1_per_GPa": 2.7, "kinetic_energy_and_motion": "O 74%, Ni 20%"}, {"frequency_cm-1": 178, "symmetry": "A1u", "allowed_in": "neither Raman nor infrared", "gruneisen_parameter": 1.12, "slope_cm-1_per_GPa": 1.3, "kinetic_energy_and_motion": "O 100%"}, {"frequency_cm-1": 187, "symmetry": "A2g", "allowed_in": "neither Raman nor infrared", "gruneisen_parameter": 0.74, "slope_cm-1_per_GPa": 0.9, "kinetic_energy_and_motion": "O 100%"}, {"frequency_cm-1": 213, "symmetry": "A1g", "allowed_in": "Raman", "gruneisen_parameter": 1.42, "slope_cm-1_per_GPa": 2.0, "kinetic_energy_and_motion": "Ta 79%"}, {"frequency_cm-1": 216, "symmetry": "A2u", "allowed_in": "infrared", "gruneisen_parameter": 3.35, "slope_cm-1_per_GPa": 4.7, "kinetic_energy_and_motion": "Ni 83%"}, {"frequency_cm-1": 222, "symmetry": "Eu", "allowed_in": "infrared", "gruneisen_parameter": 2.45, "slope_cm-1_per_GPa": 3.5, "kinetic_energy_and_motion": "O 54%, Ta 28%, Ni 16%"}, {"frequency_cm-1": 234, "symmetry": "Eu", "allowed_in": "infrared", "gruneisen_parameter": 2.65, "slope_cm-1_per_GPa": 4.0, "kinetic_energy_and_motion": "O 51%, Ni 49%"}, {"frequency_cm-1": 262, "symmetry": "Eg", "allowed_in": "Raman", "gruneisen_parameter": 0.44, "slope_cm-1_per_GPa": 0.8, "kinetic_energy_and_motion": "O 65%, Ta 33%"}, {"frequency_cm-1": 273, "symmetry": "A1u", "allowed_in": "neither Raman nor infrared", "gruneisen_parameter": 0.61, "slope_cm-1_per_GPa": 1.1, "kinetic_energy_and_motion": "O 100%"}, {"frequency_cm-1": 275, "symmetry": "Eu", "allowed_in": "infrared", "gruneisen_parameter": 0.75, "slope_cm-1_per_GPa": 1.3, "kinetic_energy_and_motion": "O 98%"}, {"frequency_cm-1": 283, "symmetry": "A2u", "allowed_in": "infrared", "gruneisen_parameter": 0.82, "slope_cm-1_per_GPa": 1.5, "kinetic_energy_and_motion": "O 67%, Ta 28%"}, {"frequency_cm-1": 378, "symmetry": "Eg", "allowed_in": "Raman", "gruneisen_parameter": 0.61, "slope_cm-1_per_GPa": 1.5, "kinetic_energy_and_motion": "O 97%"}, {"frequency_cm-1": 411, "symmetry": "Eu", "allowed_in": "infrared", "gruneisen_parameter": 0.57, "slope_cm-1_per_GPa": 1.5, "kinetic_energy_and_motion": "O 100%"}, {"frequency_cm-1": 426, "symmetry": "A1g", "allowed_in": "Raman", "gruneisen_parameter": 0.55, "slope_cm-1_per_GPa": 1.5, "kinetic_energy_and_motion": "O 94%"}, {"frequency_cm-1": 433, "symmetry": "A2u", "allowed_in": "infrared", "gruneisen_parameter": 0.68, "slope_cm-1_per_GPa": 1.9, "kinetic_energy_and_motion": "O 99%"}, {"frequency_cm-1": 515, "symmetry": "Eu", "allowed_in": "infrared", "gruneisen_parameter": 1.93, "slope_cm-1_per_GPa": 6.5, "kinetic_energy_and_motion": "O 100%; stretches Ta–O"}, {"frequency_cm-1": 556, "symmetry": "A2u", "allowed_in": "infrared", "gruneisen_parameter": 1.74, "slope_cm-1_per_GPa": 6.3, "kinetic_energy_and_motion": "O 97%; stretches Ta–O"}, {"frequency_cm-1": 577, "symmetry": "Eg", "allowed_in": "Raman", "gruneisen_parameter": 1.8, "slope_cm-1_per_GPa": 6.8, "kinetic_energy_and_motion": "O 96%; stretches Ta–O"}, {"frequency_cm-1": 615, "symmetry": "Eu", "allowed_in": "infrared", "gruneisen_parameter": 1.64, "slope_cm-1_per_GPa": 6.5, "kinetic_energy_and_motion": "O 97%; stretches Ta–O"}, {"frequency_cm-1": 791, "symmetry": "A1g", "allowed_in": "Raman", "gruneisen_parameter": 1.04, "slope_cm-1_per_GPa": 5.3, "kinetic_energy_and_motion": "O 97%; stretches Ta–O"}, {"frequency_cm-1": 813, "symmetry": "A2u", "allowed_in": "infrared", "gruneisen_parameter": 1.17, "slope_cm-1_per_GPa": 6.2, "kinetic_energy_and_motion": "O 100%; stretches Ta–O"}], "bulk_modulus_GPa": 154, "percent_change_of_axes_for_1_percent_of_volume": {"a": 0.34, "c": 0.33}}, "ground_state": {"method": "r²SCAN+U", "program": "dft", "energy_above_hull_meV_per_atom": 0, "magnetic_order": "antiferromagnetic"}, "notes_on_the_results": {"notes": ["A separate calculation of its harmonic spectrum, by frozen waves, found no imaginary mode at its own wavevectors."]}, "run_times": {"this_property": ["r²SCAN+U relaxation in a fixed cell, 7 runs (30 atoms, 96 k-points, spin-polarised): from 34 s (2 steps) to 59 s (5 steps) on 16 vCPUs (AMD EPYC), summing to 5.5 min.", "r²SCAN+U finite-difference Γ-point phonons with their ground state, 3 runs (30 atoms, 24 k-points, spin-polarised): 5.7 to 6.8 min each on 16 vCPUs (AMD EPYC), summing to 19 min.", "Together these used 6.5 vCPU-hours."]}}